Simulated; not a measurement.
{"formula": "Sc4AuAl12", "space_group": "Im-3m", "property": "Bader charges", "method": {"name": "r²SCAN, with Bader's analysis of the density", "program": "our DFT code", "known_error": "In our tests on over 100 crystals, our DFT code's and VASP's mean charges of an element differed by 0.01 e in the median, and by about 0.3 e at most, in perchlorates, where our DFT code's match a calculation with all the electrons."}, "notes": ["Sites are numbered by element in the order of the structure's list, and are given only where an element's atoms differ by 0.05 e or more.", "A Bader charge is not an oxidation state: in a salt it's usually smaller, and in an alloy it also counts how the atoms share the space.", "Our own script averages the atoms' charges, and gives any maximum of the density on a bond between two like atoms of a non-metal or metalloid to those atoms.", "Electrons between the atoms, as in an electride, count as an atom's unless the density has a maximum there.", "The values leave out spin–orbit coupling."], "values": {"mean_charges_e": {"Sc": 1.36, "Au": -3.36, "Al": -0.17}, "charges_of_unlike_sites_e": {"Al1": -0.12, "Al2": -0.23}, "mean_basin_volumes_Å3": {"Sc": 12.2, "Au": 35.1, "Al": 17.8}}, "structure": {"cell": {"a": 8.418}, "sites": [["Sc", "8c", 0.25, 0.25, 0.25], ["Au", "2a", 0, 0, 0], ["Al", "12d", 0.25, 0, 0.5], ["Al", "12e", 0.2987, 0, 0]], "relaxed_in": "r²SCAN", "starting_structure": "a calculated one from the Alexandria database"}, "ground_state": {"method": "r²SCAN", "program": "our DFT code", "energy_above_hull_meV_per_atom": 64, "magnetic_order": "none"}, "run_times": {"this_property": ["Our DFT code, r²SCAN single point with Bader charges (17 atoms, 7×7×7 k-mesh): 39 s on 4 vCPUs (AMD EPYC)."]}}